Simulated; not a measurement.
{"formula": "ZnBe2Se3", "space_group": "Cc", "property": "vacancy", "of": {"defect": "Se vacancy", "site": ["Se", "4a", 0.1394, 0.0951, 0.3934], "charge": 0}, "method": {"name": "r²SCAN supercell, relaxed in a fixed cell", "program": "dft", "known_error": "In 25 pure metals the vacancy's energy was 0.3 eV from the measured one on average and up to 1.1 eV off, and five vacancies other than O's in compounds with a gap were 0.2 to 1.1 eV too low; no alloy or metallic compound was checked, and of magnetic compounds only two oxides, whose O vacancies were 0.3 and 0.9 eV too high."}, "notes": ["It is in a supercell of 60 atoms that repeats every 10.6 Å.", "In the compound the chemical potential of Se is at most its element's, and wherever it is lower, the vacancy costs less by as much.", "Only the neutral defect was calculated, though in a crystal with a gap a charged one may cost less.", "An element's sites are numbered in the order in which the structure lists them.", "The remaining notes are on the crystal's structure and ground state.", "The gap in r²SCAN is typically 20 to 30% too narrow, by our tests."], "structure": {"cell": {"a": 6.517, "b": 11.322, "c": 6.505, "beta": 109.1}, "sites": [["Zn", "4a", 0, 0.0863, 0], ["Be", "4a", -0.0002, 0.4167, 0.0014], ["Be", "4a", 0.002, 0.2543, 0.502], ["Se", "4a", 0.1047, 0.4183, 0.3682], ["Se", "4a", 0.1349, 0.2621, 0.8701], ["Se", "4a", 0.1394, 0.0951, 0.3934]], "relaxed_in": "r²SCAN", "starting_structure": "a calculated one from the Alexandria database"}, "values": {"formation_energy_with_its_atom_put_in_its_element_eV": 3.85, "the_same_with_no_atom_moved_eV": 4.89, "element_as": "trigonal Se (space group P3_121)", "change_of_net_moment_muB": 0.0}, "ground_state": {"method": "r²SCAN", "program": "dft", "energy_above_hull_meV_per_atom": 14, "magnetic_order": "none"}, "notes_on_the_results": {"notes": ["Of the sites that DFT relaxed, the cheapest is Se3.", "Relaxing moves the nearest atoms: 2 Be by 0.25 to 0.36 Å outwards; 2 Zn by 0.65 Å inwards on average. The only distance that shortens by 0.4 Å or more, to under 3.6 Å, is Zn–Zn, from 3.79 to 2.54 Å.", "The crystal's gap in r²SCAN is 3.12 eV, and the vacancy leaves no level deep in it, and no free electrons or holes. Its filled levels lie up to about 0.2 eV above the valence band, so any electrons that it frees lie there or lower.", "A learned potential (PET-OMat) gave DFT its first guesses, and found no other low minimum by pushing the atoms around this vacancy. From the undistorted crystal, DFT reached the same energy. Also relaxed: Se2, 0.59 eV higher (its largest move is Zn's 1.17 Å and its shortest new contact is Be–Zn at 2.53 Å); Se1, 0.61 eV higher (its largest move is Zn's 1.05 Å and its shortest new contact is Be–Zn at 2.75 Å)."]}, "run_times": {"this_property": ["The learned potential PET-OMat, relaxations of a supercell with a vacancy (59 atoms, 3 defect positions): 52 s on 16 vCPUs (Intel Xeon).", "r²SCAN relaxation in a fixed cell, 7 runs (6 k-points): from 31 s (59 atoms, 5 steps) to 73 s (59 atoms, 13 steps) on 16 vCPUs (Intel Xeon), summing to 5.8 min.", "r²SCAN single point, 16 runs (59 atoms): from 11 s (6 k-points) to 39 s (6 k-points, spin-polarised) on 16 vCPUs, summing to 7.7 min.", "r²SCAN single point, 2 runs (12 atoms): 8 s (30 k-points) and 16 s (90 k-points) on 4 vCPUs (Intel Xeon).", "Together these used 3.9 vCPU-hours.", "Its runs, timed or not, include those on the perfect crystal, but not any shared ones behind its element's energy."]}}